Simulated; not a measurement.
{"formula": "Mn3CrSe6", "space_group": "R-3", "property": "orbital make-up of the electronic states", "method": {"name": "r²SCAN, with Löwdin's projections of the states", "program": "our DFT code", "known_error": "In our tests on 61 crystals, our DFT code and VASP agreed within 0.05 eV on a centre and 1 point on a share nine times in ten, but another choice of orbitals often changes a share by 10 to 60% of itself, and typically moves a centre by 0.1 eV, or by 0.3 for an early metal's d and 0.7 for a metal's p."}, "notes": ["Our DFT code projects the states on free atoms' orbitals, made orthogonal by Löwdin's method, and our own script averages over energy, so counts and shares are approximate.", "A shell's centre is the mean energy of the middle 80% of its filled states, over all its element's atoms, and its marks are the means around their 10% and 90% points. Its count includes its share of the bonds, so a formally empty shell has one too.", "Energies are from the Fermi level, and states are counted down to −12 eV, or −17 for Cr 3d and Se 4p. A shell may have gaps between its marks, so its centre is a mean and needn't be a level. Weight in a distant band can pull a mark far out, and the centre too.", "Densities of states are of both spins, and are converged to about 5%, except beside narrow peaks and in dips. Those at the Fermi level are averaged over about 0.1 eV, so beside a steep edge they take in its tail.", "The rest of the states lies in shells that aren't named, such as most elements' outer s, or in no orbital, as between the atoms. Most metals' empty p shells aren't projected on, so their neighbours' counts and shares take in part of that weight.", "These states are calculated without spin–orbit coupling, which would split Se 4p.", "The remaining notes are on the crystal's structure and ground state.", "Without a U, r²SCAN can turn an insulating sulfide or selenide with moments into a metal, as r²SCAN did GaV₄S₈ in our tests, though most such metals had no gap in HSE06 either.", "r²SCAN can give a metal moments that are too large, or that the real one lacks, and can choose the wrong order."], "caution": "The crystal's structure or ground state is in some doubt; see the notes after the results.", "values": {"filled_shells": {"Mn 3d": {"electrons_per_atom": 5.3, "centre_eV": -3.62, "lower_mark_eV": -4.9, "upper_mark_eV": -1.9}, "Cr 3d": {"electrons_per_atom": 4.8, "centre_eV": -2.5, "lower_mark_eV": -5.1, "upper_mark_eV": -1.0}, "Se 4p": {"electrons_per_atom": 4.7, "centre_eV": -3.29, "lower_mark_eV": -5.4, "upper_mark_eV": -1.1}}, "states_at_the_fermi_level_per_eV_per_atom": 0.36, "mean_states_per_eV_per_atom_in_ranges_from_the_fermi_level": {"−1.5 to 0 eV": 0.43, "−0.3 to 0 eV": 0.36, "0 to 0.3 eV": 0.43, "0 to 1.5 eV": 0.46}, "shares_at_the_fermi_level_percent": {"Se 4p": 67, "Mn 3d": 21, "Cr 3d": 7, "the rest": 5}, "states_at_the_fermi_level_per_eV_per_atom_of_its_element": {"Mn 3d": 0.25, "Cr 3d": 0.27, "Se 4p": 0.41}}, "structure": {"cell": {"a": 6.409, "c": 17.777}, "sites": [["Mn", "3a", 0, 0, 0], ["Mn", "6c", 0, 0, 0.325], ["Cr", "3b", 0, 0, 0.5], ["Se", "18f", 0.004, 0.3238, 0.5855]], "relaxed_in": "r²SCAN", "starting_structure": "a calculated one from the Alexandria database"}, "ground_state": {"method": "r²SCAN", "program": "our DFT code", "energy_above_hull_meV_per_atom": 42, "magnetic_order": "ferromagnetic"}, "notes_on_the_results": {"notes": ["Within 1.5 eV of the Fermi level the density of states, per eV and atom and averaged over about 0.1 eV, is highest (0.90) at +1.40 eV. Within 1.5 eV of the Fermi level it is lowest (0.22) at +0.80 eV.", "The remaining notes are on the crystal's structure and ground state.", "The Mn ions lie on a symmetry axis and, by a rough count from the net moment, may have their d level partly filled, and no run started from a Jahn–Teller distortion that alternates from ion to ion. So r²SCAN could have missed a gap that needs such a distortion, or an order of the orbitals or charges."]}, "run_times": {"this_property": ["Our DFT code, r²SCAN single point with density of states (10 atoms, 7×7×7 k-mesh, 13×13×13 k-mesh for the density of states, spin-polarised): 77 s on 16 vCPUs (AMD EPYC)."]}}